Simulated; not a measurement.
{"formula": "Mg3ZnIn2", "space_group": "P4/mmm", "property": "electric field gradients and quadrupole couplings", "method": {"name": "r²SCAN", "program": "dft", "known_error": "In our tests on 74 crystals, 83 quadrupole couplings of various elements lay typically 10% from the measured ones, and within 25% four times in five, though small ones can be far off."}, "notes": ["The gradients are for atoms at rest. Vzz is the tensor's principal value of largest size. A coupling is the size of eQVzz/h, for the isotope's tabulated quadrupole moment Q (Stone, IAEA, INDC(NDS)-0833, 2021). A site's number counts its element's sites in the structure's order.", "Spin–orbit coupling is left out, which can move the gradients at and beside In. In our tests it moved some heavy elements' by next to nothing, and Bi's in Bi₂Se₃ by over half."], "caution": "Some of these results are doubtful; see the notes after them.", "structure": {"cell": {"a": 3.157, "c": 12.618}, "sites": [["Mg", "1a", 0, 0, 0], ["Mg", "2g", 0, 0, 0.3596], ["Zn", "1d", 0.5, 0.5, 0.5], ["In", "2h", 0.5, 0.5, 0.1778]], "relaxed_in": "r²SCAN", "starting_structure": "a calculated one from the Alexandria database"}, "values": {"sites": {"Mg1": {"Vzz_1e21_V_per_m2": 0.22, "asymmetry": 0.0, "isotope": "25Mg", "quadrupole_coupling_size_MHz": 1.04, "highest_NQR_line_MHz": 0.312}, "Mg2": {"Vzz_1e21_V_per_m2": 0.28, "asymmetry": 0.0, "isotope": "25Mg", "quadrupole_coupling_size_MHz": 1.37, "highest_NQR_line_MHz": 0.41}, "Zn": {"Vzz_1e21_V_per_m2": null}, "In": {"Vzz_1e21_V_per_m2": -2.63, "asymmetry": 0.0, "Vzz_axis": "along c", "isotope": "115In", "quadrupole_coupling_size_MHz": 49.1, "highest_NQR_line_MHz": 8.18}}}, "ground_state": {"method": "r²SCAN", "program": "dft", "energy_above_hull_meV_per_atom": 37, "magnetic_order": "none"}, "notes_on_the_results": {"notes": ["In 10²¹ V/m², Vzz comes out as −0.37 (asymmetry 0.00) at Zn. That isn't given as a value, since it changes much with the k-points.", "By Löwdin's projections, In's p orbital along the axis of Vzz holds 1.16 electrons, and the two across it 0.83 each on average. These counts move charge from anions to cations, so they compare only between sites with like neighbours, and to about 0.03 electron. In our tests such counts followed large changes of a gradient, but not always those of about 10%.", "At Mg1 and Mg2, a coarser mesh of k-points may change the gradient by up to a quarter, or by 0.04 × 10²¹ V/m² where it is small."]}, "run_times": {"this_property": ["r²SCAN single point with electric field gradients (6 atoms, 3,240 k-points): 8 s on 16 vCPUs (AMD EPYC).", "r²SCAN single point with electric field gradients (6 atoms, 1,452 k-points): 16 s on 4 vCPUs (AMD EPYC).", "r²SCAN single point (6 atoms, 676 k-points): 14 s on 4 vCPUs (AMD EPYC).", "Together these used 4.1 vCPU-minutes."]}}